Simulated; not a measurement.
{"formula": "BiOCl", "space_group": "P4/nmm", "property": "the optical frequencies, with the atoms that move in each", "method": {"name": "lattice dynamics at Γ, starting from the crystal as relaxed in B3LYP", "program": "our DFT code", "run_in": "B3LYP", "as_run": ["Our DFT code calculated the vibrations at Γ by perturbation theory in B3LYP, for the relaxed crystal."], "in_general": "The harmonic frequencies at the zone centre of the primitive cell are calculated in the ground state's own method and magnetic order, for a metal or an insulator. They leave out the longitudinal shift, anharmonicity and the rest of the zone, so they can't show that a crystal is stable. Against 15 or more crystals' measurements, r²SCAN's and HSE06's highest frequency was typically 2 or 3% off, more if soft. Our DFT code gives the force constants, or VASP the forces on displaced atoms, from which our own scripts take them. The scripts impose the crystal's symmetry and the acoustic sum rule, and find the modes."}, "notes": ["Our DFT code calculated the vibrations at Γ by perturbation theory in B3LYP, for the relaxed crystal."], "caution": "Some of these results are doubtful; see the notes after them.", "values": {"lowest_optical_vibration_at_Γ_in_cm⁻¹": 45, "highest_vibration_at_Γ_without_the_longitudinal_shift_in_cm⁻¹": 503}, "structure": {"origin_choice": 2, "cell": {"a": 3.909, "c": 8.863}, "sites": [["Bi", "2c", 0.25, 0.25, 0.143], ["O", "2a", 0.75, 0.25, 0], ["Cl", "2c", 0.25, 0.25, 0.6951]], "relaxed_in": "B3LYP", "starting_structure": "a measured one from the Crystallography Open Database"}, "notes_on_the_results": {"notes": ["Optical vibrations at Γ in cm⁻¹, each with the element that has the largest share of its kinetic energy: 45 (×2, 78% Cl), 51 (×2, 86% Bi), 96 (×2, 86% Cl), 134 (54% Bi), 150 (86% Cl), 187 (54% Cl), 266 (×2, 90% O), 383 (100% O), 442 (×2, 100% O), 503 (94% O). In a polar crystal these are the transverse frequencies.", "Each element's frequency in cm⁻¹, if one of its atoms moved in every primitive cell, all in step, with the other atoms held, as a root mean square over sites and directions: Bi 94, O 388 and Cl 116. That leaves out the forces between an atom and its own copies, the nearest 3.9 Å away, so an atom that moved alone could be far faster. The root mean square of all the frequencies at Γ, with the three acoustic ones as zero, is 240 cm⁻¹."], "on_the_method": {"caveats": ["Its layers, chains or molecules are all but unbound in this functional, so its volume probably depends on where the relaxation stopped."]}}, "run_times": {"this_calculation": ["Our DFT code, B3LYP DFPT Γ-point phonons with their ground state (6 atoms, 64 k-points): 2.0 min on 16 vCPUs (AMD EPYC)."]}}